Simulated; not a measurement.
{"formula": "Ba2GeTe2Se2", "space_group": "P2_1/m", "property": "effective masses", "method": {"name": "r²SCAN+rVV10 without spin–orbit coupling or phonons, as the bare bands' conductivity masses, averaged over each edge's carriers at 300 K", "program": "The DFT code and BoltzTraP2 26.3.1", "known_error": "In our tests against HSE06 with spin–orbit coupling, r²SCAN's mean masses were 8% off for the electrons of 12 semiconductors and 13% off for the holes of nine, which were mostly too light."}, "notes": ["A carrier's mass is the harmonic mean over directions.", "The distance to the next band is the least at one k-point, among the states within 0.1 eV of the edge.", "Spin–orbit coupling on its heavy atoms can change the masses markedly.", "Coordinates of k are in the reciprocal axes of the conventional cell.", "The remaining notes are on the crystal's structure and ground state.", "Without spin–orbit coupling, a narrow gap in r²SCAN+rVV10 of a compound of Sb, Te, Hg or Tl can be too wide as well as too narrow.", "With spin–orbit coupling a gap in r²SCAN+rVV10 is usually too narrow, so it needn't be nearer the real one than the gap without."], "structure": {"cell": {"a": 7.429, "b": 7.211, "c": 9.296, "beta": 108.36}, "sites": [["Ba", "2e", 0.219, 0.25, 0.0546], ["Ba", "2e", 0.2292, 0.25, 0.5568], ["Ge", "2e", 0.7856, 0.25, 0.1989], ["Te", "2e", 0.6062, 0.25, 0.3955], ["Te", "2e", 0.6144, 0.25, 0.9112], ["Se", "4f", 0.0039, 0.0041, 0.7458]], "relaxed_in": "r²SCAN+rVV10", "starting_structure": "a calculated one from the Materials Project"}, "values": {"electron_mass_mₑ": 0.61, "electron_masses_by_direction_mₑ": {"along c": 0.29, "along b": 0.73, "normal to the bc plane": 16}, "electron_density_of_states_mass_mₑ": 1.6, "effective_density_of_conduction_states_at_300_K_per_cm3": 5.1e+19, "conduction_bottom_at": "near k = (0.37, 0, 0.02)", "distance_to_the_next_conduction_band_eV": 0.29, "hole_mass_mₑ": 0.56, "hole_masses_by_direction_mₑ": {"along b": 0.27, "normal to the ab plane": 1.2, "along a": 1.3}, "hole_density_of_states_mass_mₑ": 0.68, "effective_density_of_valence_states_at_300_K_per_cm3": 1.4e+19, "valence_top_at": "Γ", "distance_to_the_next_valence_band_eV": 0.35}, "ground_state": {"method": "r²SCAN+rVV10", "program": "dft", "energy_above_hull_meV_per_atom": 0, "magnetic_order": "none"}, "notes_on_the_results": {"notes": ["The conduction band comes within 0.02 eV of its bottom at Γ too."]}, "run_times": {"this_property": ["r²SCAN+rVV10 single point with band energies, 6 runs (14 atoms, 24 k-points): from 13 s (bands at 39 k-points) to 32 s (bands at 262 k-points) on 16 vCPUs (AMD EPYC), summing to 2.5 min.", "r²SCAN+rVV10 single point with band energies (14 atoms, 24 k-points, bands at 1 k-point): 15 s on 4 vCPUs (AMD EPYC).", "BoltzTraP2, band interpolation and Boltzmann transport (14 atoms, 4 bands, 726 irreducible k-points): 19 s on 4 vCPUs (AMD EPYC).", "Together these used 43 vCPU-minutes."]}}